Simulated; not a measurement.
{"formula": "Ca2SiO4", "space_group": "Pnma", "property": "spin–orbit splittings at the band edges", "method": {"name": "r²SCAN with spin–orbit coupling", "program": "dft", "known_error": "In our tests on 11 semiconductors with no atom heavier than tellurium, r²SCAN's split-off energies were typically 5% under the measured ones (in Carrier and Wei, arXiv:cond-mat/0403409), while its gaps are usually too narrow, and its spin splittings have had only one test against measurement (Sakano et al., arXiv:1205.3005)."}, "notes": ["The bands, and so the gap, were made self-consistent with spin–orbit coupling, with no atom moved.", "The crystal has an inversion, which with time reversal keeps every level twofold, so no band's spins are split.", "Coordinates of k are in the reciprocal axes of the conventional cell.", "The remaining notes are on the crystal's structure and ground state.", "The gap in r²SCAN is typically 20 to 30% too narrow, by our tests."], "structure": {"cell": {"a": 11.208, "b": 6.747, "c": 5.075}, "sites": [["Ca", "4a", 0, 0, 0], ["Ca", "4c", 0.2193, 0.25, 0.4904], ["Si", "4c", 0.4036, 0.25, 0.9272], ["O", "4c", 0.0391, 0.25, 0.7027], ["O", "4c", 0.4073, 0.25, 0.2475], ["O", "8d", 0.1623, 0.5555, 0.297]], "relaxed_in": "r²SCAN", "starting_structure": "a measured one from the Crystallography Open Database"}, "values": {"r²SCAN_gap_without_the_coupling_eV": 4.8, "r²SCAN_gap_with_the_coupling_eV": 4.8, "valence_top_at": "near k = (0, 0, 0.4)", "conduction_bottom_at": "Γ", "valence_spin_splitting_meV": 0, "valence_spin_splitting_coefficient_α_eV_Å": 0, "conduction_spin_splitting_meV": 0, "conduction_spin_splitting_coefficient_α_eV_Å": 0}, "ground_state": {"method": "r²SCAN", "program": "dft", "energy_above_hull_meV_per_atom": 0, "magnetic_order": "none"}, "notes_on_the_results": {"notes": ["Without the coupling, neither edge is a threefold level that lies clear of the other bands, so no split-off energy is given."]}, "run_times": {"this_property": ["r²SCAN+SOC single point with band energies (28 atoms, 24 k-points, with a search for the band edges): 8.8 min on 16 vCPUs (AMD EPYC)."]}}